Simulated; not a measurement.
{"formula": "Nd3Te4", "space_group": "I-43d", "property": "the band gap in LAK, TASK, mTASK or HLE17, semilocal stand-ins for a hybrid", "method": {"name": "a meta-GGA made for gaps, starting from the crystal as relaxed in r²SCAN+rVV10", "program": "VASP 6.6.1", "settings": {"functional": "HLE17"}, "run_in": "HLE17", "in_general": "Each meta-GGA is self-consistent on the ground state's structure and magnetic order, without spin–orbit coupling. Against measured gaps, our mean signed errors for s–p semiconductors and for insulators over 4.5 eV were: TASK +0.1 and −0.5 eV, mTASK +0.4 and +0.5, LAK −0.2 and −2.4, HLE17 −0.3 and −1.7, and r²SCAN −0.6 and −2.5. All were low for oxides with empty d shells, and TASK averaged −0.7 in oxides and fluorides. VASP gives the levels, and our own scripts find the band edges. Any check in GPAW calls Libxc through a wrapper of our own for LAK and HLE17, and makes some of its PAW files afresh.", "caveats": ["HLE17's authors scaled its exchange and correlation empirically, partly to match semiconductors' measured band gaps, and this crystal may have been among those used.", "Our PAW files hold the 4f electrons of Nd in the core, as those of a trivalent ion, so its 4f moments and levels are left out unless a method treats that shell by name."]}, "values": {"band_gap_in_HLE17_in_eV": 0, "excess_of_the_least_direct_gap_over_the_band_gap_in_HLE17_in_eV": null}, "structure": {"cell": {"a": 9.501}, "sites": [["Nd", "12a", 0.375, 0, 0.25], ["Te", "16c", 0.0743, 0.0743, 0.0743]], "relaxed_in": "r²SCAN+rVV10", "starting_structure": "a measured one from the Crystallography Open Database"}, "notes_on_the_results": {"notes": ["Band gap in HLE17, by VASP, on the structure that r²SCAN+rVV10 gave: none, so it is a metal.", "Band gap in r²SCAN+rVV10 itself, by our DFT code in the ground state: none, so it is a metal."]}, "run_times": {"this_calculation": ["VASP, HLE17 ground state and band-edge search (14 atoms, 4×4×4 k-mesh): 6.2 min on 16 vCPUs (Intel Xeon)."]}}